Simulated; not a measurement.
{"formula": "Zr2Mo3Mn", "space_group": "R-3m", "property": "magnetocrystalline anisotropy and orbital moments", "method": {"name": "r²SCAN with spin–orbit coupling, in the projected form, by second variation, summed by tetrahedra", "program": "dft", "known_error": "On 20 ferromagnetic metals in our tests, given their measured structures and orders, it had the measured easy direction for 16 and the anisotropy constant within a factor of two for 10, but another order can reverse its sign. r²SCAN has no unique form for spins that can tilt. On 60 random magnets with small cells, in the DFT code but with smearing, older PAW data and coarser k-meshes, the spin–orbit part in its multicollinear form, which we trust less, differed from the projected form's by a median of 21%, and had the other sign for 6. In the projected form, second variation came within 10% of self-consistent runs for 56 of the 58 of those that had both."}, "notes": ["The anisotropy is for 0 K, and includes the dipolar energy. We haven't tested the orbital moments against measurements.", "The remaining notes are on the crystal's structure and ground state.", "r²SCAN can give a metal moments that are too large, or that the real one lacks, and can choose the wrong order."], "structure": {"cell": {"a": 5.256, "c": 13.33}, "sites": [["Zr", "6c", 0, 0, 0.375], ["Mo", "9d", 0.5, 0, 0.5], ["Mn", "3a", 0, 0, 0]], "relaxed_in": "r²SCAN", "starting_structure": "a calculated one from the Alexandria database"}, "values": {"anisotropy_constant_MJ_per_m3": 1.54, "anisotropy_energy_meV_per_magnetic_atom": 1.0, "easy_axis": "c", "direction_is_clear_of_the_k_point_error": true, "orbital_moments_μB": {"spins along c": {"Zr": -0.014, "Mn": -0.015}, "spins along a": {"Zr": -0.009, "Mn": -0.006}}}, "ground_state": {"method": "r²SCAN", "program": "dft", "energy_above_hull_meV_per_atom": 25, "magnetic_order": "antiferromagnetic"}, "notes_on_the_results": {"notes": ["In the calculated order, spins are parallel out to 5.26 Å, and opposed in all of the Mn–Mn pairs at 5.38 Å and in all at 7.52 Å. The real crystal's pattern can be another.", "Spin–orbit coupling is added to the collinear state by second variation. In r²SCAN the spin moments within atomic spheres are Zr ±0.21, Mn ±3.09 μB.", "The easy axis is c. Spins at right angles to it, along a, cost 1.02 meV per magnetic atom more, so K = 1.54 MJ/m³, to within about 0.04 from the k-points and how they are summed.", "In meV per magnetic atom, the energy along a less that along c is made of +0.98 from spin–orbit coupling in second variation with smearing, +0.05 from removing the smearing and −0.01 from the dipolar fields between the atoms (without a sample's shape). Half the change in each element's spin–orbit energy is Zr −0.04, Mo +0.95, Mn +0.07. That splits what two elements cause together equally between them, and would add up to the first part if second order were exact.", "Orbital moments are means over a site's atoms, projected on orthogonalised (Löwdin) atomic orbitals, in second variation, and positive where parallel to the atom's spin.", "The dipolar part is summed over the spin density of the run without spin–orbit coupling. It leaves out each atom's field on itself, taking an atom to be all the points that lie nearest to it.", "In its projected form, r²SCAN sees the spin density only along the direction that is being tested, so a tilt of the spins away from that direction has no exchange field.", "The finest k-mesh has 1,568 points. The directions' energies are summed on it by tetrahedra, which have no smearing but converge more slowly with the k-mesh. The density, the spin and orbital moments and the elements' shares have a Gaussian smearing of 0.1 eV. The PAW data and the cutoff, of 528 eV, are the defaults of the DFT code."]}, "run_times": {"this_property": ["r²SCAN single point (12 atoms, 196 k-points, spin-polarised): 74 s on 4 vCPUs (Intel Xeon).", "NumPy and SciPy, dipolar sum over the spin density: 16 s on 4 vCPUs (Intel Xeon).", "r²SCAN single point with force-theorem magnetic anisotropy, continued from the converged state (12 atoms, 196 k-points, 1,568-point k-mesh for the non-self-consistent bands, spin-polarised): 13 min on 4 vCPUs (Intel Xeon).", "Together these used 58 vCPU-minutes."]}}